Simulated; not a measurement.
{"material": "amorphous Al₀.₆Y₀.₄O₁.₂₉N₀.₁₄ on GaN", "family": "amorphous insulators on GaN and silicon carbide", "design": {"channel": "GaN", "host": "Al", "guest": "Y", "share": 0.4, "nitrogen": 0.1}, "what": "one periodic stack of amorphous Al₀.₆Y₀.₄O₁.₂₉N₀.₁₄ and GaN(0001), with two interfaces", "formula": "Al30Ga120Y20H18N128O72", "method": "Quenched from the melt with the learned potential PET-MAD, and partly relaxed in r²SCAN with the channel's inner planes held. The barriers use this stack's line-up, HSE06 edges for the channel, and dielectric-dependent PBE0 edges for the vibrating glass. The channel is two mirrored halves, whose backs are capped with hydrogen and face each other across a gap.", "check_against_measurements": {"summary": "Barriers for holes were compared with 18 photoemission values from three groups, mostly of simple oxides on GaN. A change of insulator within one group's values was 0.63 eV off, against 1.03 eV for predicting no change, but among the metal oxides alone it was hardly better than predicting no change. Barriers for electrons failed the same check (1.6 eV off, no better than no change), and oxynitrides, the interface's own dipole and the other properties are unchecked.", "properties": {"barrier for holes": {"bar": "missed, with an error in a change of 0.63 eV, where 0.5 was allowed and predicting no change gives 1.03", "least_change_taken_as_resolved": "0.65 eV"}}, "failed": {"barrier for electrons": "an error in a change of 1.63 eV, against a bar of 0.50 and 1.60 for predicting no change"}}, "known_limit": "Against 12 measured cases on GaN and SiC, ten of this method's conduction edges were within about 0.8 eV, as often high as low. MgO's was about 3 eV too low, and that of an oxide of Al and Ti 1.5 eV too high. So a change in the barrier for electrons between insulators was no better than predicting none.", "caveats": ["By our own rule, a cell is partly crystallised if its cations' strongest Bragg peak is over half a perfect crystal's. Glassy ones have 0.15 to 0.4 of it, and some lie between.", "The hybrid's gaps of these glasses can miss those of real films by about 2 eV either way. Silica's is 9.9 eV against a measured 8.9 (Afanas'ev and Stesmans, 2000), and MgO's barriers on GaN are 2.3 eV for holes and 0.1 for electrons, against a measured 1.2 and 2.8 (Supardan and colleagues, 2019)."], "against_photoemission": "This very pair wasn't compared. In the check's Al₂O₃ on GaN, the insulator's conduction edge over the channel's valence edge is 0.13 eV above the median of 3 series of measurements (whose values span 0.8 eV), and the barrier for holes is within 0.1 eV of the median of 2 series of measurements (whose values span 0.8 eV). In the check's Al₀.₆₄Ti₀.₃₆O₁.₆₈ on GaN, the insulator's conduction edge over the channel's valence edge is 1.55 eV above one group's measured value, and the barrier for holes is 0.66 eV above one group's measured value. Nitrogen moves the valence edge, and this design may miss by another amount.", "quench_ps": 13.8, "partly_crystallised": false, "strongest_bragg_peak_of_the_cations": 0.225, "barriers_ev": {"electrons": 1.358, "holes": 1.207}, "r2scan_gap_at_one_k_point_ev": 1.92, "largest_force_left_ev_angstrom": 0.092, "structure_from_learned_potential": {"lattice_angstrom": [[9.567, 5.524, 0.0], [-9.567, 5.524, 0.0], [0.0, 0.0, 47.05]], "sites_fractional": [["Ga", 0.0023, 0.5036, 0.5915], ["Ga", 0.1708, 0.8361, 0.5941], ["Ga", 0.0028, 0.9985, 0.5962], ["Ga", 0.1686, 0.3362, 0.5995], ["Ga", 0.3356, 0.6674, 0.5937], ["Ga", 0.3332, 0.1686, 0.5971], ["Ga", 0.5025, 0.503, 0.5987], ["Ga", 0.6737, 0.8395, 0.5969], ["Ga", 0.4987, 0.0026, 0.5934], ["Ga", 0.6724, 0.3333, 0.601], ["Ga", 0.8323, 0.6626, 0.5947], ["Ga", 0.8435, 0.1743, 0.5929], ["N", 0.172, 0.6718, 0.5805], ["N", 0.3325, 0.0043, 0.581], ["N", 0.1663, 0.1698, 0.5838], ["N", 0.3358, 0.4986, 0.5833], ["N", 0.5049, 0.8359, 0.5832], ["N", 0.5047, 0.3358, 0.5854], ["N", 0.6652, 0.6689, 0.5831], ["N", 0.838, 0.002, 0.5819], ["N", 0.6709, 0.1697, 0.5829], ["N", 0.8295, 0.4959, 0.5819], ["N", 0.001, 0.8313, 0.5824], ["N", 0.0106, 0.3402, 0.5811], ["Ga", 0.1676, 0.6679, 0.5398], ["Ga", 0.3327, 0.0009, 0.5403], ["Ga", 0.1666, 0.1677, 0.5419], ["Ga", 0.3334, 0.4983, 0.5416], ["Ga", 0.5014, 0.8338, 0.5411], ["Ga", 0.5013, 0.3339, 0.5427], ["Ga", 0.6654, 0.6666, 0.5415], ["Ga", 0.8338, 0.9995, 0.5408], ["Ga", 0.6675, 0.1686, 0.5413], ["Ga", 0.8312, 0.4986, 0.5408], ["Ga", 0.0, 0.8332, 0.5409], ["Ga", 0.0027, 0.334, 0.5402], ["N", 0.0, 0.5, 0.5275], ["N", 0.1667, 0.8333, 0.5275], ["N", 0.0, 0.0, 0.5275], ["N", 0.1667, 0.3333, 0.5275], ["N", 0.3333, 0.6667, 0.5275], ["N", 0.3333, 0.1667, 0.5275], ["N", 0.5, 0.5, 0.5275], ["N", 0.6667, 0.8333, 0.5275], ["N", 0.5, 0.0, 0.5275], ["N", 0.6667, 0.3333, 0.5275], ["N", 0.8333, 0.6667, 0.5275], ["N", 0.8333, 0.1667, 0.5275], ["Ga", 0.0, 0.5, 0.4859], ["Ga", 0.1667, 0.8333, 0.4859], ["Ga", 0.0, 0.0, 0.4859], ["Ga", 0.1667, 0.3333, 0.4859], ["Ga", 0.3333, 0.6667, 0.4859], ["Ga", 0.3333, 0.1667, 0.4859], ["Ga", 0.5, 0.5, 0.4859], ["Ga", 0.6667, 0.8333, 0.4859], ["Ga", 0.5, 0.0, 0.4859], ["Ga", 0.6667, 0.3333, 0.4859], ["Ga", 0.8333, 0.6667, 0.4859], ["Ga", 0.8333, 0.1667, 0.4859], ["N", 0.1667, 0.6667, 0.4723], ["N", 0.3333, 1.0, 0.4723], ["N", 0.1667, 0.1667, 0.4723], ["N", 0.3333, 0.5, 0.4723], ["N", 0.5, 0.8333, 0.4723], ["N", 0.5, 0.3333, 0.4723], ["N", 0.6667, 0.6667, 0.4723], ["N", 0.8333, 1.0, 0.4723], ["N", 0.6667, 0.1667, 0.4723], ["N", 0.8333, 0.5, 0.4723], ["N", 0.0, 0.8333, 0.4723], ["N", 1.0, 0.3333, 0.4723], ["Ga", 0.1667, 0.6667, 0.4307], ["Ga", 0.3333, 1.0, 0.4307], ["Ga", 0.1667, 0.1667, 0.4307], ["Ga", 0.3333, 0.5, 0.4307], ["Ga", 0.5, 0.8333, 0.4307], ["Ga", 0.5, 0.3333, 0.4307], ["Ga", 0.6667, 0.6667, 0.4307], ["Ga", 0.8333, 1.0, 0.4307], ["Ga", 0.6667, 0.1667, 0.4307], ["Ga", 0.8333, 0.5, 0.4307], ["Ga", 0.0, 0.8333, 0.4307], ["Ga", 1.0, 0.3333, 0.4307], ["N", 0.0, 0.5, 0.4171], ["N", 0.1667, 0.8333, 0.4171], ["N", 0.0, 0.0, 0.4171], ["N", 0.1667, 0.3333, 0.4171], ["N", 0.3333, 0.6667, 0.4171], ["N", 0.3333, 0.1667, 0.4171], ["N", 0.5, 0.5, 0.4171], ["N", 0.6667, 0.8333, 0.4171], ["N", 0.5, 0.0, 0.4171], ["N", 0.6667, 0.3333, 0.4171], ["N", 0.8333, 0.6667, 0.4171], ["N", 0.8333, 0.1667, 0.4171], ["Ga", 0.0, 0.5, 0.3755], ["Ga", 0.1667, 0.8333, 0.3755], ["Ga", 0.0, 0.0, 0.3755], ["Ga", 0.1667, 0.3333, 0.3755], ["Ga", 0.3333, 0.6667, 0.3755], ["Ga", 0.3333, 0.1667, 0.3755], ["Ga", 0.5, 0.5, 0.3755], ["Ga", 0.6667, 0.8333, 0.3755], ["Ga", 0.5, 0.0, 0.3755], ["Ga", 0.6667, 0.3333, 0.3755], ["Ga", 0.8333, 0.6667, 0.3755], ["Ga", 0.8333, 0.1667, 0.3755], ["N", 0.1667, 0.6667, 0.3619], ["N", 0.3333, 1.0, 0.3619], ["N", 0.1667, 0.1667, 0.3619], ["N", 0.3333, 0.5, 0.3619], ["N", 0.5, 0.8333, 0.3619], ["N", 0.5, 0.3333, 0.3619], ["N", 0.6667, 0.6667, 0.3619], ["N", 0.8333, 1.0, 0.3619], ["N", 0.6667, 0.1667, 0.3619], ["N", 0.8333, 0.5, 0.3619], ["N", 0.0, 0.8333, 0.3619], ["N", 1.0, 0.3333, 0.3619], ["H", 0.3333, 1.0, 0.3403], ["H", 0.1667, 0.1667, 0.3403], ["H", 0.3333, 0.5, 0.3403], ["H", 0.5, 0.8333, 0.3403], ["H", 0.6667, 0.6667, 0.3403], ["H", 0.6667, 0.1667, 0.3403], ["H", 0.8333, 0.5, 0.3403], ["H", 0.0, 0.8333, 0.3403], ["H", 1.0, 0.3333, 0.3403], ["Ga", 0.9947, 0.5033, 0.9991], ["Ga", 0.1714, 0.8342, 0.0026], ["Ga", 0.9996, 0.0036, 0.9994], ["Ga", 0.1633, 0.3365, 0.9969], ["Ga", 0.3354, 0.6668, 0.0], ["Ga", 0.3324, 0.1649, 0.0008], ["Ga", 0.4999, 0.4977, 0.0008], ["Ga", 0.6664, 0.8289, 0.9997], ["Ga", 0.5035, 0.9994, 0.9979], ["Ga", 0.6608, 0.3268, 0.9997], ["Ga", 0.8305, 0.6667, 0.0023], ["Ga", 0.8298, 0.1648, 0.0015], ["N", 0.1652, 0.6634, 0.0137], ["N", 0.3376, 0.0019, 0.0144], ["N", 0.1664, 0.1707, 0.0122], ["N", 0.3312, 0.4964, 0.0127], ["N", 0.5014, 0.8334, 0.0134], ["N", 0.4971, 0.3308, 0.0143], ["N", 0.6634, 0.6637, 0.015], ["N", 0.8321, 0.9974, 0.0136], ["N", 0.6645, 0.1643, 0.0145], ["N", 0.8283, 0.4975, 0.0138], ["N", 0.0014, 0.8361, 0.0134], ["N", 0.9982, 0.3363, 0.0125], ["Ga", 0.1664, 0.6655, 0.0552], ["Ga", 0.3353, 0.001, 0.0554], ["Ga", 0.1669, 0.1679, 0.0545], ["Ga", 0.3327, 0.499, 0.0546], ["Ga", 0.5005, 0.834, 0.0547], ["Ga", 0.5002, 0.3332, 0.0553], ["Ga", 0.6658, 0.6664, 0.0558], ["Ga", 0.833, 0.9991, 0.0551], ["Ga", 0.6657, 0.166, 0.0553], ["Ga", 0.8327, 0.499, 0.0552], ["Ga", 0.0004, 0.8343, 0.0552], ["Ga", 0.0003, 0.3341, 0.0545], ["N", 0.0, 0.5, 0.0688], ["N", 0.1667, 0.8333, 0.0688], ["N", 0.0, 0.0, 0.0688], ["N", 0.1667, 0.3333, 0.0688], ["N", 0.3333, 0.6667, 0.0688], ["N", 0.3333, 0.1667, 0.0688], ["N", 0.5, 0.5, 0.0688], ["N", 0.6667, 0.8333, 0.0688], ["N", 0.5, 0.0, 0.0688], ["N", 0.6667, 0.3333, 0.0688], ["N", 0.8333, 0.6667, 0.0688], ["N", 0.8333, 0.1667, 0.0688], ["Ga", 0.0, 0.5, 0.1104], ["Ga", 0.1667, 0.8333, 0.1104], ["Ga", 0.0, 0.0, 0.1104], ["Ga", 0.1667, 0.3333, 0.1104], ["Ga", 0.3333, 0.6667, 0.1104], ["Ga", 0.3333, 0.1667, 0.1104], ["Ga", 0.5, 0.5, 0.1104], ["Ga", 0.6667, 0.8333, 0.1104], ["Ga", 0.5, 0.0, 0.1104], ["Ga", 0.6667, 0.3333, 0.1104], ["Ga", 0.8333, 0.6667, 0.1104], ["Ga", 0.8333, 0.1667, 0.1104], ["N", 0.1667, 0.6667, 0.124], ["N", 0.3333, 1.0, 0.124], ["N", 0.1667, 0.1667, 0.124], ["N", 0.3333, 0.5, 0.124], ["N", 0.5, 0.8333, 0.124], ["N", 0.5, 0.3333, 0.124], ["N", 0.6667, 0.6667, 0.124], ["N", 0.8333, 1.0, 0.124], ["N", 0.6667, 0.1667, 0.124], ["N", 0.8333, 0.5, 0.124], ["N", 0.0, 0.8333, 0.124], ["N", 1.0, 0.3333, 0.124], ["Ga", 0.1667, 0.6667, 0.1656], ["Ga", 0.3333, 1.0, 0.1656], ["Ga", 0.1667, 0.1667, 0.1656], ["Ga", 0.3333, 0.5, 0.1656], ["Ga", 0.5, 0.8333, 0.1656], ["Ga", 0.5, 0.3333, 0.1656], ["Ga", 0.6667, 0.6667, 0.1656], ["Ga", 0.8333, 1.0, 0.1656], ["Ga", 0.6667, 0.1667, 0.1656], ["Ga", 0.8333, 0.5, 0.1656], ["Ga", 0.0, 0.8333, 0.1656], ["Ga", 1.0, 0.3333, 0.1656], ["N", 0.0, 0.5, 0.1792], ["N", 0.1667, 0.8333, 0.1792], ["N", 0.0, 0.0, 0.1792], ["N", 0.1667, 0.3333, 0.1792], ["N", 0.3333, 0.6667, 0.1792], ["N", 0.3333, 0.1667, 0.1792], ["N", 0.5, 0.5, 0.1792], ["N", 0.6667, 0.8333, 0.1792], ["N", 0.5, 0.0, 0.1792], ["N", 0.6667, 0.3333, 0.1792], ["N", 0.8333, 0.6667, 0.1792], ["N", 0.8333, 0.1667, 0.1792], ["Ga", 0.0, 0.5, 0.2208], ["Ga", 0.1667, 0.8333, 0.2208], ["Ga", 0.0, 0.0, 0.2208], ["Ga", 0.1667, 0.3333, 0.2208], ["Ga", 0.3333, 0.6667, 0.2208], ["Ga", 0.3333, 0.1667, 0.2208], ["Ga", 0.5, 0.5, 0.2208], ["Ga", 0.6667, 0.8333, 0.2208], ["Ga", 0.5, 0.0, 0.2208], ["Ga", 0.6667, 0.3333, 0.2208], ["Ga", 0.8333, 0.6667, 0.2208], ["Ga", 0.8333, 0.1667, 0.2208], ["N", 0.1667, 0.6667, 0.2344], ["N", 0.3333, 1.0, 0.2344], ["N", 0.1667, 0.1667, 0.2344], ["N", 0.3333, 0.5, 0.2344], ["N", 0.5, 0.8333, 0.2344], ["N", 0.5, 0.3333, 0.2344], ["N", 0.6667, 0.6667, 0.2344], ["N", 0.8333, 1.0, 0.2344], ["N", 0.6667, 0.1667, 0.2344], ["N", 0.8333, 0.5, 0.2344], ["N", 0.0, 0.8333, 0.2344], ["N", 1.0, 0.3333, 0.2344], ["H", 0.3333, 1.0, 0.2561], ["H", 0.1667, 0.1667, 0.2561], ["H", 0.3333, 0.5, 0.2561], ["H", 0.5, 0.8333, 0.2561], ["H", 0.6667, 0.6667, 0.2561], ["H", 0.6667, 0.1667, 0.2561], ["H", 0.8333, 0.5, 0.2561], ["H", 0.0, 0.8333, 0.2561], ["H", 1.0, 0.3333, 0.2561], ["Al", 0.8941, 0.0744, 0.835], ["O", 0.199, 0.8286, 0.6339], ["Al", 0.6777, 0.1592, 0.9428], ["O", 0.6558, 0.7894, 0.9614], ["Al", 0.501, 0.1606, 0.7129], ["O", 0.3535, 0.1633, 0.9603], ["O", 0.5778, 0.6644, 0.9135], ["N", 0.6867, 0.3249, 0.6422], ["O", 0.7233, 0.5669, 0.8604], ["O", 0.5433, 0.5613, 0.7133], ["O", 0.3414, 0.5817, 0.6859], ["Al", 0.761, 0.3023, 0.7851], ["O", 0.7732, 0.3956, 0.754], ["Al", 0.4334, 0.3795, 0.7236], ["O", 0.3248, 0.8126, 0.7187], ["O", 0.016, 0.5242, 0.6298], ["O", 0.2565, 0.2968, 0.7103], ["Y", 0.5697, 0.2082, 0.8326], ["Al", 0.3435, 0.9989, 0.9485], ["O", 0.0379, 0.2521, 0.8388], ["O", 0.1934, 0.8569, 0.9639], ["Al", 0.0808, 0.3579, 0.8063], ["N", 0.3653, 0.214, 0.8323], ["O", 0.0463, 0.97, 0.7782], ["Y", 0.2879, 0.8103, 0.8714], ["O", 0.4864, 0.0372, 0.866], ["Al", 0.9714, 0.0739, 0.7753], ["O", 0.7318, 0.9993, 0.8526], ["O", 0.4661, 0.3741, 0.7603], ["O", 0.5321, 0.3256, 0.7029], ["O", 0.8084, 0.6574, 0.6331], ["O", 0.5458, 0.6111, 0.795], ["O", 0.7004, 0.3952, 0.8074], ["N", 0.7664, 0.2723, 0.8603], ["O", 0.6748, 0.0498, 0.9113], ["O", 0.4778, 0.8088, 0.7833], ["O", 0.3093, 0.6442, 0.6329], ["O", 0.9919, 0.9725, 0.6355], ["O", 0.9249, 0.0666, 0.6807], ["Al", 0.167, 0.6579, 0.7132], ["O", 0.1977, 0.3504, 0.6402], ["N", 0.8057, 0.7382, 0.6848], ["O", 0.8442, 0.5088, 0.6979], ["Y", 0.1627, 0.5401, 0.9347], ["Y", 0.0139, 0.8428, 0.9416], ["O", 0.9377, 0.1193, 0.7424], ["O", 0.8192, 0.3227, 0.9225], ["O", 0.2799, 0.9697, 0.9135], ["O", 0.5238, 0.4852, 0.9611], ["Y", 0.5254, 0.5103, 0.883], ["O", 0.1177, 0.2509, 0.7825], ["O", 0.8944, 0.1982, 0.6306], ["Al", 0.6684, 0.0881, 0.8751], ["O", 0.1086, 0.6052, 0.6791], ["O", 0.0639, 0.5277, 0.7376], ["O", 0.4519, 0.074, 0.6797], ["O", 0.146, 0.6097, 0.8457], ["Al", 0.8851, 0.4257, 0.7259], ["O", 0.3364, 0.6618, 0.9613], ["Y", 0.1143, 0.3391, 0.7346], ["Y", 0.7643, 0.0622, 0.7139], ["O", 0.7097, 0.0994, 0.6697], ["Y", 0.6976, 0.5417, 0.7763], ["Al", 0.9068, 0.6875, 0.7066], ["Al", 0.8895, 0.3671, 0.8886], ["Al", 0.2502, 0.9253, 0.71], ["O", 0.617, 0.1337, 0.7925], ["O", 0.9806, 0.5318, 0.9588], ["O", 0.1233, 0.1386, 0.8868], ["Al", 0.0299, 0.9487, 0.8741], ["Y", 0.0505, 0.7852, 0.7687], ["O", 0.9309, 0.3662, 0.7987], ["Y", 0.9027, 0.3678, 0.6616], ["Y", 0.9007, 0.5187, 0.8351], ["O", 0.9055, 0.6547, 0.799], ["N", 0.5064, 0.0035, 0.9572], ["O", 0.8336, 0.0232, 0.7998], ["Y", 0.3366, 0.1329, 0.8839], ["O", 0.0047, 0.0174, 0.9594], ["O", 0.4582, 0.3213, 0.9091], ["O", 0.916, 0.3043, 0.7077], ["Al", 0.3952, 0.6265, 0.7804], ["Al", 0.2855, 0.5761, 0.8414], ["O", 0.2993, 0.4464, 0.8642], ["O", 0.8122, 0.1483, 0.9625], ["Y", 0.5099, 0.8156, 0.9326], ["Al", 0.4444, 0.6575, 0.7152], ["Al", 0.8448, 0.8157, 0.6496], ["O", 0.302, 0.1384, 0.6356], ["O", 0.3404, 0.5694, 0.7453], ["Al", 0.1662, 0.6624, 0.6451], ["O", 0.3461, 0.0619, 0.7334], ["N", 0.6514, 0.3132, 0.9595], ["Al", 0.591, 0.1407, 0.6546], ["O", 0.4377, 0.7391, 0.847], ["N", 0.9313, 0.8153, 0.8987], ["Y", 0.6151, 0.834, 0.8185], ["O", 0.6103, 0.113, 0.7303], ["O", 0.8176, 0.6946, 0.7399], ["N", 0.2626, 0.5018, 0.8055], ["O", 0.7344, 0.539, 0.9202], ["Al", 0.1348, 0.2958, 0.872], ["O", 0.4716, 0.0152, 0.6312], ["O", 0.041, 0.3418, 0.8965], ["O", 0.0801, 0.7719, 0.72], ["Al", 0.8073, 0.456, 0.9427], ["Al", 0.8393, 0.6312, 0.8901], ["Y", 0.1467, 0.1452, 0.6679], ["Al", 0.4977, 0.3239, 0.9464], ["Al", 0.8186, 0.0481, 0.6516], ["O", 0.9426, 0.5483, 0.8847], ["Al", 0.3136, 0.9981, 0.6511], ["O", 0.1911, 0.972, 0.6799], ["O", 0.1742, 0.9309, 0.8602], ["Y", 0.3618, 0.3617, 0.8], ["Y", 0.18, 0.011, 0.8178], ["Y", 0.9726, 0.1663, 0.9345], ["Y", 0.653, 0.4917, 0.6666], ["Al", 0.6644, 0.6436, 0.9443], ["O", 0.1336, 0.3429, 0.9572], ["O", 0.6147, 0.8173, 0.7193], ["O", 0.3096, 0.7061, 0.9066], ["O", 0.491, 0.5145, 0.6392], ["Al", 0.704, 0.7233, 0.716], ["O", 0.9785, 0.9786, 0.8409], ["O", 0.7233, 0.8746, 0.6367], ["O", 0.8255, 0.6766, 0.963], ["Al", 0.339, 0.5194, 0.6518], ["O", 0.2523, 0.9012, 0.7895], ["Y", 0.4495, 0.9744, 0.7647]]}, "structure_after_r2scan": {"lattice_angstrom": [[9.567, 5.524, 0.0], [-9.567, 5.524, 0.0], [0.0, 0.0, 47.05]], "sites_fractional": [["Ga", 0.0017, 0.5017, 0.5919], ["Ga", 0.1701, 0.8339, 0.5945], ["Ga", 0.0023, 0.9969, 0.5965], ["Ga", 0.1681, 0.3344, 0.5995], ["Ga", 0.3351, 0.6656, 0.594], ["Ga", 0.3321, 0.1666, 0.5973], ["Ga", 0.5021, 0.5017, 0.5987], ["Ga", 0.6733, 0.838, 0.5971], ["Ga", 0.4978, 0.001, 0.5936], ["Ga", 0.6716, 0.3315, 0.6013], ["Ga", 0.8319, 0.6612, 0.595], ["Ga", 0.8429, 0.1725, 0.5931], ["N", 0.1714, 0.6699, 0.5807], ["N", 0.3315, 0.0022, 0.5811], ["N", 0.1657, 0.1682, 0.5839], ["N", 0.3354, 0.4972, 0.5833], ["N", 0.5044, 0.8344, 0.5834], ["N", 0.5039, 0.3342, 0.5855], ["N", 0.6652, 0.668, 0.5832], ["N", 0.8376, 0.0006, 0.582], ["N", 0.6704, 0.168, 0.583], ["N", 0.8294, 0.4947, 0.5822], ["N", 0.0009, 0.8299, 0.5826], ["N", 0.0099, 0.3386, 0.5812], ["Ga", 0.1676, 0.6677, 0.54], ["Ga", 0.3325, 0.0008, 0.5404], ["Ga", 0.1665, 0.1675, 0.542], ["Ga", 0.3333, 0.4981, 0.5417], ["Ga", 0.5013, 0.8336, 0.5412], ["Ga", 0.5013, 0.3337, 0.5428], ["Ga", 0.6654, 0.6665, 0.5416], ["Ga", 0.8339, 0.9995, 0.5409], ["Ga", 0.6674, 0.1684, 0.5414], ["Ga", 0.8312, 0.4984, 0.541], ["Ga", 0.0001, 0.833, 0.5411], ["Ga", 0.0027, 0.334, 0.5404], ["N", 0.0, 0.5, 0.5275], ["N", 0.1667, 0.8333, 0.5275], ["N", 0.0, 0.0, 0.5275], ["N", 0.1667, 0.3333, 0.5275], ["N", 0.3333, 0.6667, 0.5275], ["N", 0.3333, 0.1667, 0.5275], ["N", 0.5, 0.5, 0.5275], ["N", 0.6667, 0.8333, 0.5275], ["N", 0.5, 0.0, 0.5275], ["N", 0.6667, 0.3333, 0.5275], ["N", 0.8333, 0.6667, 0.5275], ["N", 0.8333, 0.1667, 0.5275], ["Ga", 0.0, 0.5, 0.4859], ["Ga", 0.1667, 0.8333, 0.4859], ["Ga", 0.0, 0.0, 0.4859], ["Ga", 0.1667, 0.3333, 0.4859], ["Ga", 0.3333, 0.6667, 0.4859], ["Ga", 0.3333, 0.1667, 0.4859], ["Ga", 0.5, 0.5, 0.4859], ["Ga", 0.6667, 0.8333, 0.4859], ["Ga", 0.5, 0.0, 0.4859], ["Ga", 0.6667, 0.3333, 0.4859], ["Ga", 0.8333, 0.6667, 0.4859], ["Ga", 0.8333, 0.1667, 0.4859], ["N", 0.1667, 0.6667, 0.4723], ["N", 0.3333, 1.0, 0.4723], ["N", 0.1667, 0.1667, 0.4723], ["N", 0.3333, 0.5, 0.4723], ["N", 0.5, 0.8333, 0.4723], ["N", 0.5, 0.3333, 0.4723], ["N", 0.6667, 0.6667, 0.4723], ["N", 0.8333, 1.0, 0.4723], ["N", 0.6667, 0.1667, 0.4723], ["N", 0.8333, 0.5, 0.4723], ["N", 0.0, 0.8333, 0.4723], ["N", 1.0, 0.3333, 0.4723], ["Ga", 0.1667, 0.6667, 0.4307], ["Ga", 0.3333, 1.0, 0.4307], ["Ga", 0.1667, 0.1667, 0.4307], ["Ga", 0.3333, 0.5, 0.4307], ["Ga", 0.5, 0.8333, 0.4307], ["Ga", 0.5, 0.3333, 0.4307], ["Ga", 0.6667, 0.6667, 0.4307], ["Ga", 0.8333, 1.0, 0.4307], ["Ga", 0.6667, 0.1667, 0.4307], ["Ga", 0.8333, 0.5, 0.4307], ["Ga", 0.0, 0.8333, 0.4307], ["Ga", 1.0, 0.3333, 0.4307], ["N", 0.0, 0.5, 0.4171], ["N", 0.1667, 0.8333, 0.4171], ["N", 0.0, 0.0, 0.4171], ["N", 0.1667, 0.3333, 0.4171], ["N", 0.3333, 0.6667, 0.4171], ["N", 0.3333, 0.1667, 0.4171], ["N", 0.5, 0.5, 0.4171], ["N", 0.6667, 0.8333, 0.4171], ["N", 0.5, 0.0, 0.4171], ["N", 0.6667, 0.3333, 0.4171], ["N", 0.8333, 0.6667, 0.4171], ["N", 0.8333, 0.1667, 0.4171], ["Ga", 0.0, 0.5, 0.3755], ["Ga", 0.1667, 0.8333, 0.3755], ["Ga", 0.0, 0.0, 0.3755], ["Ga", 0.1667, 0.3333, 0.3755], ["Ga", 0.3333, 0.6667, 0.3755], ["Ga", 0.3333, 0.1667, 0.3755], ["Ga", 0.5, 0.5, 0.3755], ["Ga", 0.6667, 0.8333, 0.3755], ["Ga", 0.5, 0.0, 0.3755], ["Ga", 0.6667, 0.3333, 0.3755], ["Ga", 0.8333, 0.6667, 0.3755], ["Ga", 0.8333, 0.1667, 0.3755], ["N", 0.1667, 0.6667, 0.3619], ["N", 0.3333, 1.0, 0.3619], ["N", 0.1667, 0.1667, 0.3619], ["N", 0.3333, 0.5, 0.3619], ["N", 0.5, 0.8333, 0.3619], ["N", 0.5, 0.3333, 0.3619], ["N", 0.6667, 0.6667, 0.3619], ["N", 0.8333, 1.0, 0.3619], ["N", 0.6667, 0.1667, 0.3619], ["N", 0.8333, 0.5, 0.3619], ["N", 0.0, 0.8333, 0.3619], ["N", 1.0, 0.3333, 0.3619], ["H", 0.3333, 1.0, 0.3403], ["H", 0.1667, 0.1667, 0.3403], ["H", 0.3333, 0.5, 0.3403], ["H", 0.5, 0.8333, 0.3403], ["H", 0.6667, 0.6667, 0.3403], ["H", 0.6667, 0.1667, 0.3403], ["H", 0.8333, 0.5, 0.3403], ["H", 0.0, 0.8333, 0.3403], ["H", 1.0, 0.3333, 0.3403], ["Ga", 0.9937, 0.5037, 0.9991], ["Ga", 0.1703, 0.8345, 0.0029], ["Ga", 0.9989, 0.0036, 0.9993], ["Ga", 0.1624, 0.3369, 0.9972], ["Ga", 0.3344, 0.6672, 0.9999], ["Ga", 0.3319, 0.1656, 0.001], ["Ga", 0.4994, 0.4981, 0.0009], ["Ga", 0.6649, 0.829, 0.9997], ["Ga", 0.5023, 0.0002, 0.9981], ["Ga", 0.66, 0.327, 0.9998], ["Ga", 0.8298, 0.668, 0.0022], ["Ga", 0.8288, 0.1646, 0.0015], ["N", 0.1643, 0.6636, 0.0137], ["N", 0.3367, 0.0024, 0.0146], ["N", 0.1656, 0.171, 0.0123], ["N", 0.3309, 0.4972, 0.0127], ["N", 0.5003, 0.8337, 0.0134], ["N", 0.4967, 0.3314, 0.0145], ["N", 0.6626, 0.6641, 0.0151], ["N", 0.8314, 0.9975, 0.0136], ["N", 0.6641, 0.1648, 0.0146], ["N", 0.8278, 0.4986, 0.0137], ["N", 0.0008, 0.8367, 0.0136], ["N", 0.9971, 0.3365, 0.0126], ["Ga", 0.1663, 0.6655, 0.0552], ["Ga", 0.3352, 0.0011, 0.0555], ["Ga", 0.1667, 0.1679, 0.0545], ["Ga", 0.3327, 0.4991, 0.0545], ["Ga", 0.5003, 0.8341, 0.0547], ["Ga", 0.5, 0.3332, 0.0554], ["Ga", 0.6658, 0.6665, 0.0558], ["Ga", 0.8328, 0.9991, 0.055], ["Ga", 0.6656, 0.166, 0.0553], ["Ga", 0.8326, 0.4992, 0.0551], ["Ga", 0.0002, 0.8344, 0.0553], ["Ga", 0.0001, 0.3342, 0.0545], ["N", 0.0, 0.5, 0.0688], ["N", 0.1667, 0.8333, 0.0688], ["N", 0.0, 0.0, 0.0688], ["N", 0.1667, 0.3333, 0.0688], ["N", 0.3333, 0.6667, 0.0688], ["N", 0.3333, 0.1667, 0.0688], ["N", 0.5, 0.5, 0.0688], ["N", 0.6667, 0.8333, 0.0688], ["N", 0.5, 0.0, 0.0688], ["N", 0.6667, 0.3333, 0.0688], ["N", 0.8333, 0.6667, 0.0688], ["N", 0.8333, 0.1667, 0.0688], ["Ga", 0.0, 0.5, 0.1104], ["Ga", 0.1667, 0.8333, 0.1104], ["Ga", 0.0, 0.0, 0.1104], ["Ga", 0.1667, 0.3333, 0.1104], ["Ga", 0.3333, 0.6667, 0.1104], ["Ga", 0.3333, 0.1667, 0.1104], ["Ga", 0.5, 0.5, 0.1104], ["Ga", 0.6667, 0.8333, 0.1104], ["Ga", 0.5, 0.0, 0.1104], ["Ga", 0.6667, 0.3333, 0.1104], ["Ga", 0.8333, 0.6667, 0.1104], ["Ga", 0.8333, 0.1667, 0.1104], ["N", 0.1667, 0.6667, 0.124], ["N", 0.3333, 1.0, 0.124], ["N", 0.1667, 0.1667, 0.124], ["N", 0.3333, 0.5, 0.124], ["N", 0.5, 0.8333, 0.124], ["N", 0.5, 0.3333, 0.124], ["N", 0.6667, 0.6667, 0.124], ["N", 0.8333, 1.0, 0.124], ["N", 0.6667, 0.1667, 0.124], ["N", 0.8333, 0.5, 0.124], ["N", 0.0, 0.8333, 0.124], ["N", 1.0, 0.3333, 0.124], ["Ga", 0.1667, 0.6667, 0.1656], ["Ga", 0.3333, 1.0, 0.1656], ["Ga", 0.1667, 0.1667, 0.1656], ["Ga", 0.3333, 0.5, 0.1656], ["Ga", 0.5, 0.8333, 0.1656], ["Ga", 0.5, 0.3333, 0.1656], ["Ga", 0.6667, 0.6667, 0.1656], ["Ga", 0.8333, 1.0, 0.1656], ["Ga", 0.6667, 0.1667, 0.1656], ["Ga", 0.8333, 0.5, 0.1656], ["Ga", 0.0, 0.8333, 0.1656], ["Ga", 1.0, 0.3333, 0.1656], ["N", 0.0, 0.5, 0.1792], ["N", 0.1667, 0.8333, 0.1792], ["N", 0.0, 0.0, 0.1792], ["N", 0.1667, 0.3333, 0.1792], ["N", 0.3333, 0.6667, 0.1792], ["N", 0.3333, 0.1667, 0.1792], ["N", 0.5, 0.5, 0.1792], ["N", 0.6667, 0.8333, 0.1792], ["N", 0.5, 0.0, 0.1792], ["N", 0.6667, 0.3333, 0.1792], ["N", 0.8333, 0.6667, 0.1792], ["N", 0.8333, 0.1667, 0.1792], ["Ga", 0.0, 0.5, 0.2208], ["Ga", 0.1667, 0.8333, 0.2208], ["Ga", 0.0, 0.0, 0.2208], ["Ga", 0.1667, 0.3333, 0.2208], ["Ga", 0.3333, 0.6667, 0.2208], ["Ga", 0.3333, 0.1667, 0.2208], ["Ga", 0.5, 0.5, 0.2208], ["Ga", 0.6667, 0.8333, 0.2208], ["Ga", 0.5, 0.0, 0.2208], ["Ga", 0.6667, 0.3333, 0.2208], ["Ga", 0.8333, 0.6667, 0.2208], ["Ga", 0.8333, 0.1667, 0.2208], ["N", 0.1667, 0.6667, 0.2344], ["N", 0.3333, 1.0, 0.2344], ["N", 0.1667, 0.1667, 0.2344], ["N", 0.3333, 0.5, 0.2344], ["N", 0.5, 0.8333, 0.2344], ["N", 0.5, 0.3333, 0.2344], ["N", 0.6667, 0.6667, 0.2344], ["N", 0.8333, 1.0, 0.2344], ["N", 0.6667, 0.1667, 0.2344], ["N", 0.8333, 0.5, 0.2344], ["N", 0.0, 0.8333, 0.2344], ["N", 1.0, 0.3333, 0.2344], ["H", 0.3333, 1.0, 0.2561], ["H", 0.1667, 0.1667, 0.2561], ["H", 0.3333, 0.5, 0.2561], ["H", 0.5, 0.8333, 0.2561], ["H", 0.6667, 0.6667, 0.2561], ["H", 0.6667, 0.1667, 0.2561], ["H", 0.8333, 0.5, 0.2561], ["H", 0.0, 0.8333, 0.2561], ["H", 1.0, 0.3333, 0.2561], ["Al", 0.8872, 0.0711, 0.835], ["O", 0.1972, 0.8241, 0.6343], ["Al", 0.6759, 0.1575, 0.9429], ["O", 0.6498, 0.7878, 0.9616], ["Al", 0.4982, 0.1561, 0.7132], ["O", 0.3533, 0.1649, 0.9608], ["O", 0.5735, 0.6621, 0.9137], ["N", 0.6845, 0.3221, 0.6425], ["O", 0.7171, 0.5649, 0.8611], ["O", 0.5425, 0.5566, 0.7141], ["O", 0.3437, 0.5772, 0.6858], ["Al", 0.7557, 0.2969, 0.7851], ["O", 0.7692, 0.391, 0.7541], ["Al", 0.4307, 0.3738, 0.7237], ["O", 0.3213, 0.8092, 0.7194], ["O", 0.0157, 0.5204, 0.6303], ["O", 0.2538, 0.292, 0.7104], ["Y", 0.5632, 0.2018, 0.8324], ["Al", 0.3412, 0.9999, 0.9485], ["O", 0.0312, 0.2486, 0.839], ["O", 0.1921, 0.8589, 0.9643], ["Al", 0.0751, 0.3528, 0.8063], ["N", 0.3607, 0.2113, 0.8328], ["O", 0.0382, 0.9627, 0.7785], ["Y", 0.2817, 0.8079, 0.8711], ["O", 0.4801, 0.0327, 0.8664], ["Al", 0.9662, 0.0691, 0.7754], ["O", 0.7249, 0.9952, 0.8527], ["O", 0.4616, 0.3685, 0.7604], ["O", 0.5295, 0.3205, 0.7028], ["O", 0.8073, 0.655, 0.6334], ["O", 0.5393, 0.6053, 0.7952], ["O", 0.6949, 0.3895, 0.8075], ["N", 0.7589, 0.2692, 0.8608], ["O", 0.6705, 0.0473, 0.9114], ["O", 0.4717, 0.8041, 0.7838], ["O", 0.3085, 0.6411, 0.6332], ["O", 0.9903, 0.9696, 0.6357], ["O", 0.924, 0.0658, 0.6808], ["Al", 0.164, 0.6539, 0.7141], ["O", 0.1974, 0.3474, 0.6401], ["N", 0.8048, 0.7374, 0.6851], ["O", 0.8421, 0.506, 0.6981], ["Y", 0.1607, 0.5393, 0.9343], ["Y", 0.0145, 0.8444, 0.941], ["O", 0.9338, 0.1152, 0.7425], ["O", 0.8164, 0.3196, 0.9227], ["O", 0.2735, 0.9712, 0.9139], ["O", 0.5232, 0.485, 0.9615], ["Y", 0.5191, 0.5093, 0.8828], ["O", 0.113, 0.2454, 0.7828], ["O", 0.8921, 0.196, 0.6309], ["Al", 0.6626, 0.0849, 0.8752], ["O", 0.109, 0.6007, 0.6798], ["O", 0.0601, 0.5229, 0.7382], ["O", 0.4483, 0.0681, 0.68], ["O", 0.14, 0.6058, 0.8464], ["Al", 0.8819, 0.4223, 0.7262], ["O", 0.3324, 0.6613, 0.9613], ["Y", 0.1102, 0.3332, 0.7345], ["Y", 0.7609, 0.0574, 0.7141], ["O", 0.7067, 0.0962, 0.67], ["Y", 0.6926, 0.5363, 0.7763], ["Al", 0.9052, 0.6848, 0.7066], ["Al", 0.8846, 0.3636, 0.8887], ["Al", 0.2477, 0.9215, 0.7101], ["O", 0.6116, 0.1281, 0.7925], ["O", 0.9784, 0.531, 0.9589], ["O", 0.117, 0.1361, 0.8872], ["Al", 0.0248, 0.9471, 0.8741], ["Y", 0.0455, 0.7795, 0.769], ["O", 0.925, 0.3605, 0.7989], ["Y", 0.9001, 0.3644, 0.662], ["Y", 0.8936, 0.514, 0.8353], ["O", 0.9002, 0.6501, 0.7994], ["N", 0.5042, 0.0041, 0.9574], ["O", 0.8282, 0.0197, 0.7999], ["Y", 0.3325, 0.1326, 0.8835], ["O", 0.0036, 0.0178, 0.9594], ["O", 0.4545, 0.3206, 0.9093], ["O", 0.9118, 0.3003, 0.708], ["Al", 0.3888, 0.622, 0.7805], ["Al", 0.279, 0.5722, 0.8415], ["O", 0.2925, 0.4427, 0.8645], ["O", 0.811, 0.1471, 0.9626], ["Y", 0.5064, 0.815, 0.9322], ["Al", 0.4432, 0.6521, 0.7155], ["Al", 0.8431, 0.8131, 0.6499], ["O", 0.2996, 0.134, 0.6357], ["O", 0.3359, 0.5655, 0.7452], ["Al", 0.1655, 0.6582, 0.6458], ["O", 0.3429, 0.0581, 0.7335], ["N", 0.6498, 0.3121, 0.9596], ["Al", 0.588, 0.1373, 0.6549], ["O", 0.4329, 0.7336, 0.8472], ["N", 0.9276, 0.8133, 0.8988], ["Y", 0.6097, 0.8281, 0.8186], ["O", 0.6072, 0.1081, 0.7306], ["O", 0.8154, 0.6898, 0.7401], ["N", 0.2559, 0.4983, 0.8055], ["O", 0.7325, 0.539, 0.9209], ["Al", 0.1284, 0.2921, 0.8718], ["O", 0.4695, 0.0125, 0.6314], ["O", 0.0364, 0.3385, 0.8967], ["O", 0.0776, 0.768, 0.7203], ["Al", 0.8057, 0.4534, 0.9424], ["Al", 0.8343, 0.629, 0.8903], ["Y", 0.1447, 0.142, 0.668], ["Al", 0.4968, 0.3244, 0.9462], ["Al", 0.8167, 0.0462, 0.6518], ["O", 0.9367, 0.5449, 0.8854], ["Al", 0.3109, 0.9938, 0.6513], ["O", 0.1879, 0.9681, 0.6801], ["O", 0.1699, 0.9303, 0.8602], ["Y", 0.3586, 0.3594, 0.8002], ["Y", 0.1747, 0.0091, 0.8176], ["Y", 0.9724, 0.1669, 0.9345], ["Y", 0.6516, 0.4895, 0.6669], ["Al", 0.6626, 0.644, 0.9443], ["O", 0.1317, 0.3434, 0.9577], ["O", 0.6127, 0.8125, 0.7201], ["O", 0.3055, 0.7076, 0.9068], ["O", 0.4909, 0.5122, 0.6391], ["Al", 0.7023, 0.7193, 0.7163], ["O", 0.9723, 0.9763, 0.841], ["O", 0.7219, 0.8725, 0.6369], ["O", 0.8254, 0.6836, 0.9633], ["Al", 0.3386, 0.5159, 0.6517], ["O", 0.248, 0.8984, 0.7899], ["Y", 0.4445, 0.9692, 0.7649]]}, "definitions": "The barrier for holes is the channel's valence edge less the insulator's, and that for electrons is the insulator's conduction edge less the channel's. By our own rule, the glass's valence edge passes over one filled level for every 20 anions, which in oxides usually puts it 0.2 to 0.7 eV under the highest, and with nitrogen can put it further. Its conduction edge passes over up to as many empty levels that are spread over fewer than ten atoms.", "run_times": ["r²SCAN and HSE06 on the channel's crystal (4 atoms): 11 s on 16 vCPUs (Intel Xeon).", "melt, quench and vibrations of the glass with PET-MAD, 6 runs (114 atoms): 3,074 to 3,183 s each on 4 vCPUs (AMD EPYC).", "r²SCAN relaxation of the glass in the DFT code, 6 runs (114 atoms): 112 to 227 s each on 16 vCPUs (AMD EPYC).", "levels of the glass in the DFT code, once with HSE06 and twice with dielectric-dependent PBE0, 6 runs (114 atoms): 201 to 405 s each on 16 vCPUs (AMD EPYC, Intel Xeon).", "melt and quench of the insulator on the channel with PET-MAD, 10 runs (298 atoms): 1,437 to 3,565 s each on 16 vCPUs (AMD EPYC).", "r²SCAN relaxation of the stack in the DFT code, 10 runs (388 atoms): 409 to 1,476 s each on 16 vCPUs (AMD EPYC, Intel Xeon)."]}